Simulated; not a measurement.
{"formula": "Ba3WO6", "space_group": "C2/m", "property": "large polarons", "method": {"name": "r²SCAN, by Fröhlich's model and Feynman's solution of it, from the band masses, the Born charges and the vibrations at Γ", "program": "dft", "known_error": "In our tests on six simple semiconductors and halides, the electrons' coupling lay within 20% of the value that follows from measurements in five (listed by Devreese, arXiv:cond-mat/0004497) and was half of it in CuCl (whose measured phonon we took from memory), and holes, edges of d or f bands and compounds of Pb, Bi or Po weren't tested."}, "notes": ["Spin–orbit coupling is left out. Where an edge is made of the levels of W, other than s levels, it can change that carrier's mass severalfold, and the other values change with the mass.", "Masses are in electron masses, at the polar phonons' energy from each band edge, and α is the Fröhlich coupling. The model leaves out short-range forces, which can trap a carrier whatever its α.", "Here k is in the reciprocal vectors of the cell that is given.", "The remaining notes are on the crystal's structure and ground state.", "In a wide-gap oxide of Ti, V, Nb, Ta, Mo or W, the gap in r²SCAN is typically 0 to 15% below the measured edge of absorption, by our tests."], "caution": "Some of these results are doubtful; see the notes after them.", "structure": {"cell": {"a": 10.536, "b": 6.11, "c": 6.317, "beta": 123.55}, "sites": [["Ba", "2a", 0, 0, 0], ["Ba", "4i", 0.2435, 0, 0.7283], ["W", "2d", 0, 0.5, 0.5], ["O", "4i", 0.2951, 0, 0.1988], ["O", "8j", 0.0583, 0.2774, 0.3519]], "relaxed_in": "r²SCAN", "starting_structure": "a calculated one from the Alexandria database"}, "values": {"electron_frohlich_coupling": 2.92, "electron_polaron_binding_meV": 175, "electron_polaron_mass_m_e": 1.5, "hole_frohlich_coupling": 4.55, "hole_polaron_binding_meV": 278, "hole_polaron_mass_m_e": 6.3, "mean_longitudinal_polar_phonon_meV": 57}, "ground_state": {"method": "r²SCAN", "program": "dft", "energy_above_hull_meV_per_atom": 30, "magnetic_order": "none"}, "notes_on_the_results": {"notes": ["ε∞ is 4.20 and ε₀ is 28.5, and 1/ε∞ − 1/ε₀, as a mean over directions, is 0.202. The longitudinal polar modes that screen most lie between 21 and 83 meV. One mean stands for them only roughly.", "Electrons, at the zone-boundary point k = (1, 0, 0): the conductivity mass is 0.78, and α uses ⟨√m⟩² = 0.82. Summed over the polar modes, α is 2.92, and with a mean phonon of 58 meV the length √(ħ/2mω) is 9.0 Å. The polaron is bound by 175 meV, and its mass is 1.5. By direction and band, the masses run from about 0.54 to 1.6 or more, so one mass stands for them only roughly.", "Holes, at the zone-boundary point k = (0, 0, 0.5): the conductivity mass is 1.9, and α uses ⟨√m⟩² = 2.0. Summed over the polar modes, α is 4.55, and with a mean phonon of 57 meV the length √(ħ/2mω) is 5.8 Å. The polaron is bound by 278 meV, and its mass is 6.3. So heavy a carrier, with so short a length, may really be a small polaron, which this model doesn't describe.", "The remaining notes are on the crystal's structure and ground state.", "The crystal lies 30 meV per atom above another structure of this formula, one built by analogy with a form of Sr₃WO₆, in space group P1."]}, "run_times": {"this_property": ["r²SCAN DFPT Γ-point phonons, permittivity and Born charges with their ground state (10 atoms, 48 k-points, further k-points of its own for the field's response): 24 s on 16 vCPUs (AMD EPYC).", "r²SCAN single point with band energies, 5 runs (10 atoms, 48 k-points): from 7 s (bands at 15 k-points) to 15 s (bands at 105 k-points) on 4 vCPUs (AMD EPYC), summing to 53 s.", "Together these used 9.9 vCPU-minutes."]}}